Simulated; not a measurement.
{"step": "CH3OH* + Cl* → CH3O* + HCl*", "face": "Ir(111)", "about": "Part of a network of reactions for the thermal atomic layer deposition of Ir on itself. The slab was cut from the crystal at rev-vdW-DF2's lattice (a = 3.859 Å), and is 11.1 Å thick, with its lowest 67% of atoms held. In rev-vdW-DF2's tests of this slab with Cl, CO and an adatom, a finer k-mesh than the energies' moved an energy of adsorption by up to 0.02 eV (1.0%), a wider cell (where the site was the same) by 0.05 eV (2.3%), and more held layers by 0.06 eV (2.9%), where the percentages are of those energies' mean size.", "method": "Plane-wave PAW DFT in our DFT code. rev-vdW-DF2 made the structures and vibrations, from starts that learned potentials proposed, and r²SCAN+rVV10, optB88-vdW and RPBE are single points on those structures. optB88-vdW is close kin to rev-vdW-DF2, so their agreement shows little, and RPBE has no dispersion, so it binds large fragments too weakly. A star marks what is adsorbed. Each fragment is alone in its cell on a clean face, where a film that grows is crowded and rough. Energies are electronic, with no zero-point energy unless they say so. The slab is Ir96, with its lowest 64 atoms held, in a cell of 1.03 nm² by 27.5 Å, with a dipole correction. Its k-mesh is 2×2 shifted for structures and 3×3 shifted for energies, which are extrapolated from a Gaussian smearing of 0.2 eV. Each energy had a search for lower electronic states. rev-vdW-DF2's also tested for a magnet, and the other methods have spin only where it found one. Wavenumbers are with the slab held still, so by the reduced mass the stretch of a bond to one of its atoms is too low, by up to about half where that atom is much the lighter. Reactants and products are each at their lowest found, and apart, from runs that aren't among those timed here. Atoms count as bonded within 1.22 times the sum of their covalent radii plus 0.1 Å, and hollows of different stacking aren't told apart.", "search": "The learned potential PET-MAD began 18 scans and 40 guesses with the bonds half made, and refined the lowest, which it also tried at 24 other places. Another learned potential climbed from 32 copies of the lowest tops. DFT tried 2 of the lowest paths, and a lower one may exist. Moves between sites and conformers are taken to be faster than the step. One calculator jumped between all these structures, which is the likely cause of any warning on its trajectory's energy.", "known_errors": ["Against 15 barriers of small molecules on Ru, Rh, Ir and NiAl, derived from measurements (three are those of functionals that match molecular beams, one of them RPBE), the mean absolute error was 0.41 eV (46% of the mean size) in rev-vdW-DF2, 0.50 (55%) in r²SCAN+rVV10, 0.35 (39%) in optB88-vdW and 0.16 (18%) in RPBE. On average rev-vdW-DF2 put the 7 from the gas 0.56 eV (77%) too low, the 5 splittings on the surface 0.29 eV (31%) too low and the 3 recombinations 0.28 eV (22%) too high. In rev-vdW-DF2, 29 differences between them of over 0.2 eV (0.87 on average) were 58% off, and 86% had the right sign. So rev-vdW-DF2 missed our pass mark (0.2 eV and 25%, with differences under 50% off and 85% right in sign). RPBE met it. Trends between faces are barely tested. No measured case had a halogen, a precursor or a large ligand, or was on Mo or a silicide.", "A random 162 steps were searched again on PET-MAD alone, about three times as hard and from another seed. In rev-vdW-DF2 its top was over 0.1 eV lower (about 14% of a typical barrier) in 24, and that much higher in 11. Only 10 of the lower ones were converged saddles that lead to the products, and those were at most 0.5 eV lower.", "As a test of the program alone, VASP made r²SCAN+rVV10 single points on the same structures for 1099 steps of smaller fragments without spin. Its barriers differed from our DFT code's by a mean 0.004 eV (0.6% of their mean size), and by at most 0.03."], "outcome": "The top is a saddle that was converged on DFT's forces, with a negative curvature along its mode. DFT relaxations from its two sides gave the structures before and after it. Those could stop at 0.05 eV/Å, so either may be a shelf and no true minimum.", "top_above_the_reactants_eV": {"rev-vdW-DF2": 1.37, "r²SCAN+rVV10": 1.54, "optB88-vdW": 1.31, "RPBE": 1.31, "range": "0.23 eV, 17% of their mean size (0.23 eV without RPBE)"}, "reaction_energy_eV": {"rev-vdW-DF2": 1.33, "r²SCAN+rVV10": 1.45, "optB88-vdW": 1.28, "RPBE": 1.32, "range": "0.17 eV, 13% of their mean size (0.17 eV without RPBE)", "signs": "agree"}, "rates": {"about": "By transition-state theory, at kT/h over the highest in free energy of the top and the two sides, with no tunnelling, diffusion or count of equivalent paths. Where two fragments meet, a constant is per site, and is to be multiplied by both coverages. The adsorbate's atoms vibrate harmonically on a rigid slab, with imaginary modes and those under 50 cm⁻¹ raised to that, which understates the entropy of what is loosely bound.", "°C": [200, 300, 400], "forward": {"rev-vdW-DF2_zero_point_change_to_the_top_eV": -0.17, "rev-vdW-DF2_prefactor_over_the_top_at_300_°C_per_s": "1.6e+13", "log10_rate_constant_per_s": {"rev-vdW-DF2": [0.3, 2.6, 4.3], "r²SCAN+rVV10": [-1.4, 1.2, 3.0], "optB88-vdW": [1.0, 3.2, 4.8], "RPBE": [0.9, 3.1, 4.7], "range": [2.4, 2.0, 1.8], "range_without_RPBE": [2.4, 2.0, 1.8]}}, "backward": {"rev-vdW-DF2_zero_point_change_to_the_top_eV": -0.04, "rev-vdW-DF2_prefactor_over_the_top_at_300_°C_per_s": "1.0e+12", "log10_rate_constant_per_s": {"rev-vdW-DF2": [12.0, 12.0, 12.0], "r²SCAN+rVV10": [11.5, 11.6, 11.7], "optB88-vdW": [12.2, 12.1, 12.1], "RPBE": [12.5, 12.4, 12.3], "range": [1.0, 0.8, 0.6], "range_without_RPBE": [0.7, 0.5, 0.4]}}}, "in_rev-vdW-DF2": {"apart": {"CH3OH*": "O to 1 Ir", "Cl*": "Cl to 3 Ir", "CH3O*": "O to 3 Ir", "HCl*": "Cl to 1 Ir"}, "along_the_path": {"before": {"eV_against_the_top_on_the_structures_mesh": -1.41, "parting_O5–H6_Å": 1.01, "forming_H6–Cl7_Å": 1.97, "bonded": "O to 1 Ir; Cl to 1 Ir"}, "top": {"eV_against_the_top_on_the_structures_mesh": 0.0, "parting_O5–H6_Å": 3.49, "forming_H6–Cl7_Å": 1.31, "bonded": "O to 1 Ir; Cl to 1 Ir"}, "after": {"eV_against_the_top_on_the_structures_mesh": -0.09, "parting_O5–H6_Å": 4.09, "forming_H6–Cl7_Å": 1.31, "bonded": "O to 1 Ir; Cl to 1 Ir"}}, "at_the_top": {"bonds_to_the_slab_Å": {"O5–Ir(s)": [1.97], "Cl7–Ir(s)": [2.62]}, "own_bonds_Å": {"C1–H2": 1.1, "C1–H3": 1.12, "C1–H4": 1.12, "C1–O5": 1.4, "H6–Cl7": 1.31}, "bader_charge_e": -0.27, "bader_charges_e": {"C1": 0.52, "H2": 0.03, "H3": 0.01, "H4": 0.01, "O5": -0.93, "H6": 0.3, "Cl7": -0.2}, "work_function_eV": {"clean": 5.75, "with_it": 5.02}, "d_band_centre_of_the_bonded_atoms_when_clean_eV": -2.13, "largest_move_of_a_slab_atom_Å": 0.11, "wavenumbers_cm-1": "140i 58 63 81 97 115 163 269 274 369 468 1009 1069 1104 1362 1378 1383 2664 2711 2764 2942", "structure_Å": "C1 0.00 0.00 2.77; H2 -0.06 0.22 3.85; H3 0.90 -0.62 2.56; H4 -0.89 -0.62 2.47; O5 0.04 1.21 2.08; H6 2.80 3.25 2.68; Cl7 1.60 3.77 2.66; Ir(s) 0.07 1.22 0.11; Ir(s) 1.46 3.63 0.05"}}, "run_times": ["a search for a fragment's poses with the learned potential PET-MAD (102 atoms): 256 s on 16 vCPUs (AMD EPYC).", "a search for a step's saddles with the learned potential PET-MAD (103 atoms): 2,470 s on 16 vCPUs (AMD EPYC).", "rev-vdW-DF2 search for a saddle and its ends in our DFT code, with the learned potential PET-MAD choosing the steps, 2 runs (103 atoms): 758 to 1,681 s each on 16 vCPUs (AMD EPYC).", "rev-vdW-DF2 relaxation of a slab in our DFT code (96 atoms): 58 s on 16 vCPUs (AMD EPYC).", "rev-vdW-DF2 single point on a slab in our DFT code, with a search for lower electronic states, 3 runs (96 to 103 atoms): 30 to 616 s each on 16 vCPUs (AMD EPYC).", "r²SCAN+rVV10 single point on a slab in our DFT code, with a search for lower electronic states, 2 runs (96 to 103 atoms): 206 to 297 s each on 16 vCPUs (AMD EPYC).", "optB88-vdW single point on a slab in our DFT code, with a search for lower electronic states, 2 runs (96 to 103 atoms): 52 to 115 s each on 16 vCPUs (AMD EPYC).", "RPBE single point on a slab in our DFT code, with a search for lower electronic states, 2 runs (96 to 103 atoms): 39 to 87 s each on 16 vCPUs (AMD EPYC).", "searches for saddles and their ends with a learned potential, and not DFT (103 atoms): 28 s on one shared H100.", "rev-vdW-DF2 force constants of an adsorbate by finite differences in our DFT code, 2 runs (103 atoms): 467 to 651 s each on 16 vCPUs (AMD EPYC)."]}